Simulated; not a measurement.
{"property": "formation energy and charge levels of a defect in a 2D semiconductor or insulator", "host": "monolayer PtS₂ (1T)", "formula": "PtS2", "defect": "an adatom of Y", "symbol": "Y_ad", "series": ["Adatoms on monolayer PtS₂, with what is put in changing", "Monolayers with Y as an adatom, with the host changing"], "method": "Plane-wave PAW DFT in our DFT code, on a free-standing monolayer that repeats only in its plane, with no symmetry and no vibrations. r²SCAN+rVV10 made 101 rough relaxations in a cell of 36 sites at one k-point, from different sites, remade bonds, random moves and net spins, and from the lowest neutral shapes among 120 relaxations in a learned potential. The search had no starts from the learned potential PET-MAD. In 3,051 other cases its starts gave a neutral form over 0.1 eV (4% of a typical gap) below the other first starts' in 1.0%, and such a form of another defect in 2.4%. That test covered only neutral states. r²SCAN+rVV10 relaxed the lowest few at each charge in the main cell of 75 sites at Γ, and HSE06, which has no dispersion here, relaxed the lowest few of those, and each charge's shape at the next. r²SCAN+rVV10 also tried HSE06's lowest. rev-vdW-DF2 relaxed only r²SCAN+rVV10's lowest, or failing that HSE06's. Each of these three functionals has its own lattice, which is held. Forces were brought under 0.025 eV/Å. The charges from −2 to +2 were tried. The screened hybrid is a single point on HSE06's structure. It is r²SCAN with a share of exact exchange that follows the sheet's calculated screening, from 7% at short range to 100% at long range. Spin–orbit coupling is only in the values that name it, which are single points with any moment along the normal. Each listed charge's lowest state in the main cell was tested by our DFT code's search for lower electronic states. A charged cell is corrected to a lone defect by our own form of the dielectric-slab correction (after Komsa and others, Phys. Rev. X 4, 031044), with r²SCAN+rVV10's static polarisabilities and the far atoms' potentials.", "lab_check_and_known_error": "This kind missed its lab check for levels, sites and ionisation energies, and passed it for the type of doping. The levels were measured by tunnelling in Mo and W dichalcogenides on substrates, while these sheets are free, and are themselves uncertain by 0.1 to 0.35 eV. With spin–orbit shifts added, HSE06's one-electron levels missed 21 measured depths by 0.30 eV on average (14% of the gap, against a mark of 10%), mostly by being shallower, and ordered 87% of clearly different pairs rightly. Its charge transition levels missed 12 by 0.29 eV (15%), the screened hybrid's by 0.27 (14%), and both ordered only 55% rightly. HSE06 had the measured type of doping in 24 of 26 cases, and the site, shape or spin in 10 of 14, some of them measured on thicker crystals, and two hosts' ionisation energies missed by 3% on average. Before doubtful measurements were set aside those were 25 of 29, 10 of 15 and, for three hosts, 6%. No formation energy was checked against a measurement. In r²SCAN+rVV10, and mostly in Mo and W dichalcogenides, a cell about twice as large moved formation energies and levels by 0.02 eV on average (under 1% of the mean energy or gap), though a shallow carrier's can move by 0.2. In that functional VASP repeated 49 formation energies to 0.02 eV on average (0.7% of their mean size), and 99 levels to under 0.01 eV (0.3% of the gap). In 59 cases from across this kind, a search with three times the starts found an HSE06 state that was over 0.1 eV lower (4% of a typical gap) at 10 of 195 charges, by up to 0.85 eV, though at none in a Mo or W dichalcogenide.", "definitions": "A defect counts as named while its guests stay near their sites and no other atom leaves its own by most of a bond. Other defects of the same atoms, such as swaps, weren't searched in full. Charge transition levels are thermodynamic, between the lowest shapes and spins found at each charge, and include the weakly screened energy of charging a sheet in vacuum. Of the band gaps, only the screened hybrid's and G₀W₀'s have that energy too, so a level just beyond another method's edge (a negative depth) can be inside a free sheet's gap. The screened hybrid's depths can be a few tenths of an eV too large, as its gap is mostly wider than G₀W₀'s and lacks spin–orbit coupling. A substrate or a dielectric would narrow the gap, and make donors and acceptors shallower. A carrier spreads over the cell if its mean weight on the outer half of the atoms is over 60% of that on all. A charge that is only such a carrier isn't counted, and a method that doesn't hold a charge has no value for its levels. A defect that is positive at mid-gap acts as a donor, and one that is negative as an acceptor, while a neutral one may still be a deep trap. There two charges are given where a level lies within 0.1 eV, and a neutral defect's spread carrier counts as given up. The screening length is 2π times the in-plane polarisability. One-electron levels are Kohn–Sham eigenvalues above that method's valence band, aligned by the far atoms with no charge correction. They're among the ten bands on either side of the last filled one, less those that spread over the cell. Without spin or spin–orbit coupling each holds two electrons. HSE06's solid reservoirs have r²SCAN+rVV10's cells, which are scaled to its own minimum unless they hold layers, chains or molecules. In a limit that is rich in one of the host's elements, the monolayer sets the other's, and no further compound is considered. A method in which the monolayer is unstable against its elements has no such limits. Heights count from the bent sheet, and nearest atoms are in Å from the defect's middle, with z along the normal. Moments are Hirshfeld's. A small v is a vacancy.", "notes": ["HSE06 suits metals poorly, so its formation energies that rest on metallic Pt are less sure, though the levels don't rest on that. In HSE06, r²SCAN+rVV10 and rev-vdW-DF2 that metal has a cohesion of about 4.9, 6.1 and 5.9 eV an atom.", "In HSE06 and r²SCAN+rVV10 neutral Y_ad is metastable, since the same atoms are lower as another defect, which is described at the end. No barrier between them was calculated, and no other neutral value is of that form.", "In r²SCAN+rVV10 the level to the charge -2 lies well inside the conduction band, and isn't listed.", "The charge +3 wasn't tried, and may be stable too."], "host_values": {"lattice_constants_Å": {"HSE06": [3.525], "r²SCAN+rVV10": [3.524], "rev-vdW-DF2": [3.551]}, "bonds_in_HSE06_Å": {"Pt–S": [2.38]}, "band_gap_eV": {"HSE06": 2.69, "screened hybrid": 3.16, "r²SCAN+rVV10": 2.06, "rev-vdW-DF2": 1.76, "r²SCAN+rVV10 with spin–orbit coupling": 2.02, "G₀W₀ from r²SCAN, on HSE06's structure": 3.03}, "valence_band_from_the_vacuum_eV": {"HSE06": -7.02, "screened hybrid": -7.26, "r²SCAN+rVV10": -6.68, "rev-vdW-DF2": -6.56, "r²SCAN+rVV10 with spin–orbit coupling": -6.6}, "static_screening_length_in_r²SCAN+rVV10_Å": 37.1, "carriers_trapped_by_the_perfect_sheet": {"about": "In the same cells and methods, the sheet with no defect was searched for a pair of holes or of electrons that traps itself, from joined atoms and broken bonds, and in HSE06 for a single carrier, from a few distortions. A positive depth means that they are lower trapped than in the band, and a negative one that the state is metastable. No barrier to trapping was calculated, and none of this was checked against a measurement.", "states": [{"carriers": "an electron", "structure_in_HSE06": "No bond is made or broken. The largest moment is 0.37 μB, on Pt.", "transition": "(0/-1)", "below_the_conduction_band_eV": {"HSE06": -0.29, "screened hybrid": 0.0}}, {"carriers": "a hole", "structure_in_HSE06": "No bond is made or broken. The largest moment is 0.27 μB, on S.", "transition": "(+1/0)", "above_the_valence_band_eV": {"HSE06": -0.38}}]}, "formation_energy_eV_per_formula_unit": {"HSE06": -1.43, "r²SCAN+rVV10": -1.1, "rev-vdW-DF2": -0.99}}, "formation_energy_when_neutral_eV": {"caution": "Some of these results are doubtful; see the notes after them.", "from hcp Y": {"HSE06": -0.73, "r²SCAN+rVV10": -0.67, "rev-vdW-DF2": -0.55}, "notes_on_the_results": {"caution": ["At the charge 0 the same atoms were 1.3 eV lower as another defect, in HSE06, which isn't counted."]}}, "energy_released_as_the_free_neutral_atom_joins_the_sheet_eV": {"HSE06": 4.68, "r²SCAN+rVV10": 4.98, "rev-vdW-DF2": 4.78}, "charge_with_the_Fermi_level_at_mid_gap": {"HSE06": "+1 or 0", "screened hybrid": "+1 or 0", "r²SCAN+rVV10": "+1 or 0", "rev-vdW-DF2": "+1 or 0"}, "charges_stable_within_the_gap": {"HSE06": [2, 1, 0, -1], "screened hybrid": [2, 1, 0, -1]}, "charge_transition_levels": [{"transition": "(+2/+1)", "from_the_vacuum_eV": {"HSE06": -6.86, "screened hybrid": -6.84, "r²SCAN+rVV10": -6.81, "rev-vdW-DF2": -6.87, "r²SCAN+rVV10 with spin–orbit coupling": -6.83}, "above_the_valence_band_eV": {"HSE06": 0.15, "screened hybrid": 0.43, "r²SCAN+rVV10": -0.13, "rev-vdW-DF2": -0.31, "r²SCAN+rVV10 with spin–orbit coupling": -0.23}, "below_the_conduction_band_eV": {"HSE06": 2.54, "screened hybrid": 2.73, "r²SCAN+rVV10": 2.2, "rev-vdW-DF2": 2.07, "r²SCAN+rVV10 with spin–orbit coupling": 2.25}}, {"transition": "(+1/0)", "caution": "Some of these results are doubtful; see the notes after them.", "from_the_vacuum_eV": {"HSE06": -5.74, "screened hybrid": -5.75, "r²SCAN+rVV10": -5.69, "rev-vdW-DF2": -5.75, "r²SCAN+rVV10 with spin–orbit coupling": -5.66}, "above_the_valence_band_eV": {"HSE06": 1.28, "screened hybrid": 1.51, "r²SCAN+rVV10": 0.99, "rev-vdW-DF2": 0.81, "r²SCAN+rVV10 with spin–orbit coupling": 0.94}, "below_the_conduction_band_eV": {"HSE06": 1.41, "screened hybrid": 1.65, "r²SCAN+rVV10": 1.08, "rev-vdW-DF2": 0.95, "r²SCAN+rVV10 with spin–orbit coupling": 1.07}, "notes_on_the_results": {"caution": ["At the charge 0 the same atoms were 1.3 eV lower as another defect, in HSE06, which isn't counted."]}}, {"transition": "(0/-1)", "caution": "Some of these results are doubtful; see the notes after them.", "from_the_vacuum_eV": {"HSE06": -5.12, "screened hybrid": -5.16, "r²SCAN+rVV10": -5.14, "rev-vdW-DF2": -5.22, "r²SCAN+rVV10 with spin–orbit coupling": -5.13}, "above_the_valence_band_eV": {"HSE06": 1.9, "screened hybrid": 2.11, "r²SCAN+rVV10": 1.54, "rev-vdW-DF2": 1.34, "r²SCAN+rVV10 with spin–orbit coupling": 1.47}, "below_the_conduction_band_eV": {"HSE06": 0.79, "screened hybrid": 1.05, "r²SCAN+rVV10": 0.53, "rev-vdW-DF2": 0.42, "r²SCAN+rVV10 with spin–orbit coupling": 0.54}, "notes_on_the_results": {"caution": ["At the charge 0 the same atoms were 1.3 eV lower as another defect, in HSE06, which isn't counted."]}}], "agreement_of_the_methods": "HSE06, r²SCAN+rVV10 and rev-vdW-DF2 agree on the sign of the formation energy from the elements, and span 0.18 eV, or 25% of the largest. HSE06, screened hybrid, r²SCAN+rVV10 and rev-vdW-DF2 agree on its charge at mid-gap, though a level lies close to there. From the vacuum, the 4 functionals' (+2/+1) levels span 0.06 eV, or 2% of HSE06's gap. From the vacuum, the 4 functionals' (+1/0) levels span 0.06 eV, or 2% of HSE06's gap. From the vacuum, the 4 functionals' (0/-1) levels span 0.10 eV, or 4% of HSE06's gap.", "states": [{"charge": 2, "method": "HSE06", "net_spin_μB": 1, "structure": "One Y lies 1.29 Å beyond the sheet's outer plane of atoms, in line with a site of S on the sheet's far side along the normal, with 3 S at 2.46, 2.52 and 2.55 Å and 3 Pt at 3.17, 3.22 and 3.30 Å. Of the host's atoms, these have drawn apart: Pt–S from 2.38 to 3.05 Å. The sheet bends by 0.2 Å across the cell.", "largest_moments_μB": ["S 0.37", "Pt 0.35", "S 0.08"], "Bader_charges_e": ["Y +1.98"], "one_electron_levels_in_the_gap_eV": {"HSE06": ["0.62: up, filled, 62% on S, 36% on Pt", "2.13: up, empty, 54% on S, 32% on Pt, 13% on Y", "2.30: up, empty, 55% on S, 35% on Pt, 10% on Y", "2.42: up, empty, 58% on S, 37% on Pt, 5% on Y", "2.58 (×2): up, empty, 58% on S, 38% on Pt", "2.67: up, empty, 58% on S, 38% on Pt", "2.02: down, empty, 54% on S, 38% on Pt, 9% on Y", "2.13: down, empty, 54% on S, 33% on Pt, 13% on Y", "2.32: down, empty, 55% on S, 35% on Pt, 9% on Y", "2.43: down, empty, 58% on S, 37% on Pt, 5% on Y", "2.58: down, empty, 59% on S, 38% on Pt", "2.63: down, empty, 59% on S, 39% on Pt"], "r²SCAN+rVV10 with spin–orbit coupling": ["0.65: filled", "1.35: empty", "1.43 (×2): empty", "1.61 (×2): empty", "1.70 (×2): empty", "1.84 (×2): empty", "1.89 (×2): empty", "1.94 (×2): empty", "1.99 (×2): empty"]}, "charge_correction_eV": 3.9, "nearest_atoms": ["Y 0.00 0.00 2.71", "S -2.18 0.67 1.80", "S 1.93 0.95 1.40", "S 0.07 -2.27 1.54", "Pt 0.09 1.91 0.18", "Pt -1.77 -1.22 0.32", "Pt 1.82 -1.17 0.22", "S -0.02 -0.16 -0.92"], "next_states_found": [{"higher_by_eV": {"HSE06": 0.12}, "net_spin_μB": 1, "structure": "One Y lies 1.49 Å beyond the sheet's outer plane of atoms, in line with a site of Pt along the normal, with 3 S at 2.53 and 2.61 (×2) Å and 1 Pt at 2.83 Å. Of the host's atoms, these have drawn apart: Pt–S from 2.38 to 3.05 Å. The sheet bends by 0.2 Å across the cell."}]}, {"charge": 1, "method": "HSE06", "net_spin_μB": 0, "structure": "One Y lies 1.29 Å beyond the sheet's outer plane of atoms, with 3 S at 2.53 and 2.64 (×2) Å and 1 Pt at 2.64 Å. Of the host's atoms, these have drawn apart: Pt–S from 2.38 to 3.39 Å. The sheet bends by 0.2 Å across the cell.", "Bader_charges_e": ["Y +1.93"], "one_electron_levels_in_the_gap_eV": {"HSE06": ["0.81: filled, 65% on S, 30% on Pt, 5% on Y", "2.35: empty, 51% on S, 30% on Pt, 19% on Y", "2.48: empty, 57% on S, 38% on Pt, 6% on Y", "2.54: empty, 54% on S, 36% on Pt, 10% on Y"], "r²SCAN+rVV10 with spin–orbit coupling": ["0.76 (×2): filled", "1.66 (×2): empty", "1.79 (×2): empty", "1.85 (×2): empty", "1.94 (×2): empty"]}, "charge_correction_eV": 1.12, "nearest_atoms": ["Y 0.00 0.00 2.58", "S 2.09 -1.21 1.84", "Pt -0.36 0.21 -0.02", "S -0.36 2.24 1.24", "S -2.12 -0.81 1.24"], "next_states_found": [{"higher_by_eV": {"HSE06": 0.03}, "net_spin_μB": 0, "structure": "One S lies 0.47 Å outwards and 0.82 Å sideways from a site of S, with 2 Pt at 2.36 and 2.43 Å and 1 Y at 2.47 Å. From it, that site's other neighbours are 1 Pt at 3.39 Å. One Y lies 1.07 Å beyond the sheet's outer plane of atoms, in a hollow, with 4 S at 2.47, 2.53, 2.61 and 3.36 Å and 3 Pt at 2.82, 3.11 and 3.28 Å. The sheet bends by 0.3 Å across the cell."}, {"higher_by_eV": {"HSE06": 0.25}, "net_spin_μB": 2, "structure": "One Y lies 1.02 Å beyond the sheet's outer plane of atoms, in line with a site of S on the sheet's far side along the normal, with 4 S at 2.51 (×3) and 3.28 Å and 3 Pt at 3.04 and 3.08 (×2) Å. Of the host's atoms, these have drawn apart: Pt–S from 2.38 to 3.11 Å and Pt–S from 2.38 to 3.12 Å. The sheet bends by 0.3 Å across the cell."}]}, {"charge": 0, "method": "HSE06", "net_spin_μB": 1, "structure": "One S lies 0.50 Å outwards and 0.83 Å sideways from a site of S, with 2 Pt at 2.38 and 2.42 Å and 1 Y at 2.54 Å. From it, that site's other neighbours are 1 Pt at 3.44 Å. One Y lies 0.81 Å beyond the sheet's outer plane of atoms, in line with a site of S on the sheet's far side along the normal, with 4 S at 2.54 (×2), 2.58 and 2.97 Å and 3 Pt at 2.81, 2.93 and 3.03 Å. Of the host's atoms, these have drawn apart: Pt–S from 2.38 to 2.83 Å and Pt–S from 2.38 to 3.19 Å. The sheet bends by 0.4 Å across the cell.", "largest_moments_μB": ["S 0.39", "Pt 0.35", "S 0.07"], "Bader_charges_e": ["S -0.64", "Y +1.91"], "one_electron_levels_in_the_gap_eV": {"HSE06": ["0.54: up, filled, 62% on S, 36% on Pt", "0.97: up, filled, 67% on S, 30% on Pt", "2.54: up, empty, 55% on S, 36% on Pt, 9% on Y", "2.65: up, empty, 59% on S, 38% on Pt", "0.17: down, filled, 67% on S, 33% on Pt", "0.97: down, filled, 67% on S, 30% on Pt", "2.02: down, empty, 56% on S, 40% on Pt", "2.54: down, empty, 56% on S, 36% on Pt, 9% on Y", "2.66: down, empty, 59% on S, 38% on Pt"], "r²SCAN+rVV10 with spin–orbit coupling": ["0.20 (×2): filled", "0.61: filled", "0.93 (×2): filled", "1.39: empty", "1.85 (×2): empty", "1.93 (×2): empty"]}, "nearest_atoms": ["S 1.23 0.26 1.99", "Y -1.23 -0.26 2.28", "Pt 2.33 1.56 0.33", "Pt 0.70 -1.57 0.50", "Pt -1.37 1.64 0.21", "S -3.33 0.74 1.24", "S -0.82 -2.78 1.93", "S -1.11 -0.51 -0.68", "S 0.49 2.47 -0.85", "S 2.26 -0.48 -0.90", "Pt -3.12 -1.41 0.19", "S 4.21 0.56 1.39", "S 2.52 -2.62 1.51", "S 2.27 3.66 1.42", "S -1.42 3.69 1.28"], "next_states_found": [{"higher_by_eV": {"HSE06": 0.22}, "net_spin_μB": 1, "structure": "One S lies 1.28 Å outwards and 1.10 Å sideways from a site of S, with 1 Y at 2.43 Å and 1 Pt at 2.45 Å. From it, that site's other neighbours are 2 Pt at 3.79 and 3.85 Å. One Y lies 0.83 Å outwards and 1.28 Å sideways from a site of S, with 4 S at 2.43, 2.73, 2.75 and 3.33 Å and 4 Pt at 2.70, 2.86, 3.51 and 3.82 Å. The sheet bends by 0.2 Å across the cell."}, {"higher_by_eV": {"HSE06": 0.55}, "net_spin_μB": 1, "structure": "One Y lies 1.27 Å beyond the sheet's outer plane of atoms, in a hollow, with 3 S at 2.53 and 2.63 (×2) Å and 1 Pt at 2.64 Å. Of the host's atoms, these have drawn apart: Pt–S from 2.38 to 3.42 Å. The sheet bends by 0.2 Å across the cell."}]}, {"charge": -1, "method": "HSE06", "net_spin_μB": 0, "structure": "One S lies 1.38 Å outwards and 1.19 Å sideways from a site of S, with 1 Y at 2.44 Å and 1 Pt at 2.48 Å. From it, that site's other neighbours are 2 Pt at 3.98 Å. One Y lies 0.67 Å outwards and 1.11 Å sideways from a site of S, with 4 S at 2.44, 2.82 (×2) and 3.22 Å and 4 Pt at 2.68 (×2), 3.57 and 3.60 Å. The sheet bends by 0.2 Å across the cell.", "Bader_charges_e": ["S -0.89", "Y +1.88"], "one_electron_levels_in_the_gap_eV": {"HSE06": ["0.04: filled, 82% on S, 17% on Pt", "0.16: filled, 70% on S, 28% on Pt", "0.22: filled, 75% on S, 22% on Pt", "0.33: filled, 83% on S, 13% on Pt", "0.92 (×2): filled, 68% on S, 27% on Pt, 5% on Y"], "r²SCAN+rVV10 with spin–orbit coupling": ["0.16 (×2): filled", "0.25 (×2): filled", "0.29 (×2): filled", "0.83 (×2): filled", "0.93 (×2): filled"]}, "charge_correction_eV": 0.75, "nearest_atoms": ["S 0.00 -1.17 2.79", "Y 0.00 1.14 2.00", "Pt 0.00 -2.14 0.51", "Pt -1.84 1.05 0.06", "Pt 1.84 1.05 0.05", "S 1.82 3.14 1.21", "S -1.82 3.14 1.21", "S -1.64 -1.06 -0.83", "S 1.64 -1.06 -0.83", "S 0.00 1.96 -1.12", "S -1.88 -3.19 1.47", "S 1.88 -3.19 1.47", "Pt 0.00 4.09 -0.01", "S -3.58 0.09 1.29", "S 3.58 0.09 1.29"], "next_states_found": [{"higher_by_eV": {"HSE06": 0.02}, "net_spin_μB": 0, "structure": "One Y lies 0.73 Å beyond the sheet's outer plane of atoms, in line with a site of S on the sheet's far side along the normal, with 4 S at 2.54, 2.60 (×2) and 2.84 Å and 3 Pt at 2.84 (×2) and 2.89 Å. Of the host's atoms, these have drawn apart: Pt–S from 2.38 to 2.91 Å (×2) and Pt–S from 2.38 to 3.43 Å (×2). The sheet bends by 0.4 Å across the cell."}]}], "lowest_neutral_shapes_of_the_search": [{"method": "r²SCAN+rVV10, roughly, in the small cell", "above_the_lowest_eV": 0.0, "net_spin_μB": 1, "structure": "One S lies 1.33 Å outwards and 1.16 Å sideways from a site of S, with 1 Y at 2.43 Å and 1 Pt at 2.50 Å. From it, that site's other neighbours are 2 Pt at 3.90 and 3.92 Å. One Y lies 0.81 Å outwards and 1.20 Å sideways from a site of S, with 4 S at 2.43, 2.75 (×2) and 3.44 Å and 4 Pt at 2.78 (×2), 3.57 and 3.77 Å."}, {"method": "r²SCAN+rVV10, roughly, in the small cell", "above_the_lowest_eV": 0.16, "net_spin_μB": 1, "structure": "One Y lies 0.91 Å beyond the sheet's outer plane of atoms, in line with a site of S on the sheet's far side along the normal, with 4 S at 2.51 (×2), 2.56 and 3.17 Å and 3 Pt at 2.85, 2.98 and 3.10 Å. Of the host's atoms, these have drawn apart: Pt–S from 2.39 to 2.99 Å and Pt–S from 2.39 to 3.38 Å. The sheet bends by 0.2 Å across the cell."}, {"method": "r²SCAN+rVV10, roughly, in the small cell", "above_the_lowest_eV": 0.26, "net_spin_μB": 1, "structure": "One S lies 0.48 Å outwards and 0.83 Å sideways from a site of S, with 2 Pt at 2.35 and 2.48 Å and 1 Y at 2.47 Å. From it, that site's other neighbours are 1 Pt at 3.42 Å. One Y lies 1.14 Å beyond the sheet's outer plane of atoms, in a hollow, with 4 S at 2.47, 2.54, 2.59 and 3.51 Å and 3 Pt at 2.78, 3.23 and 3.44 Å."}, {"method": "r²SCAN+rVV10, roughly, in the small cell", "above_the_lowest_eV": 0.38, "net_spin_μB": 1, "structure": "One Y lies 1.28 Å beyond the sheet's outer plane of atoms, in a hollow, with 3 S at 2.53 and 2.62 (×2) Å and 1 Pt at 2.63 Å. Of the host's atoms, these have drawn apart: Pt–S from 2.39 to 3.38 Å."}], "the_same_neutral_atoms_as_another_defect": {"lower_by_eV": {"HSE06": 1.26, "r²SCAN+rVV10": 1.37}, "method": "HSE06", "net_spin_μB": 1, "structure": "One Pt lies 1.74 Å along the normal and 0.29 Å sideways from a site of Pt, with 3 S at 2.28 (×2) and 2.40 Å and 1 Y at 2.62 Å. From it, that site's other neighbours are 3 S at 3.81 and 4.26 (×2) Å. One Y lies 0.84 Å along the normal and 0.12 Å sideways from a site of Pt, with 6 S at 2.58 (×2), 2.61, 2.88 and 3.36 (×2) Å and 7 Pt at 2.62, 3.52 (×2), 3.71 (×2) and 3.75 (×2) Å."}, "run_times": ["r²SCAN+rVV10 single point in our DFT code (36 atoms): 13 s on 4 vCPUs (AMD EPYC).", "r²SCAN+rVV10 rough relaxations of the search, up to eight in turn, in our DFT code, 16 runs (37 atoms): 60 to 4,888 s each on 4 vCPUs (AMD EPYC 9755).", "relaxations with a learned potential, and not DFT (37 atoms): 9 s on one shared H100.", "r²SCAN+rVV10 single point in our DFT code, 6 runs (75 to 76 atoms): 23 to 126 s each on 16 vCPUs (AMD EPYC, AMD EPYC 9755, Intel Xeon 6975P-C).", "r²SCAN+rVV10 relaxation in our DFT code, 15 runs (76 atoms): 85 to 260 s each on 16 vCPUs (AMD EPYC 9755, Intel Xeon 6975P-C).", "HSE06 single point in our DFT code (75 atoms): 12 s on one H200.", "HSE06 relaxation in our DFT code, 17 runs (76 atoms): 12 to 16 s each on one H100.", "r²SCAN+rVV10 search for a lower electronic state in our DFT code, 7 runs (76 atoms): 156 to 329 s each on 16 vCPUs (AMD EPYC 9755, Intel Xeon 6975P-C).", "HSE06 search for a lower electronic state in our DFT code, 7 runs (76 atoms): 19 to 34 s each on one H100.", "screened hybrid single point in our DFT code (75 atoms): 20 s on one H200.", "screened hybrid single point with a search for a lower electronic state in our DFT code, 4 runs (76 atoms): 28 to 66 s each on one H100.", "rev-vdW-DF2 single point in our DFT code (75 atoms): 12 s on 16 vCPUs (AMD EPYC).", "rev-vdW-DF2 relaxation with a search for a lower electronic state in our DFT code, 4 runs (76 atoms): 62 to 200 s each on 16 vCPUs (AMD EPYC 9755).", "r²SCAN+rVV10 spin–orbit single point in our DFT code (75 atoms): 12 s on one H200.", "r²SCAN+rVV10 spin–orbit single point with a search for a lower electronic state in our DFT code, 4 runs (76 atoms): 15 to 27 s each on one H100."]}